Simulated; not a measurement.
{"formula": "Ti4O7", "space_group": "P-1", "property": "relaxed structure and ground state", "method": {"name": "HSEsol", "program": "dft", "in_general": "The crystal is relaxed with density functional theory in a plane-wave PAW code, using HSEsol, a hybrid of PBEsol with a quarter of exact exchange at short range, with spin. DFT starts from a learned potential's guess (PET-MAD or PET-OMat) where that lies near the starting structure, and from the starting structure too where the guess goes far. A few collinear magnetic orders are tried wherever a moment survives, and the relaxation keeps the starting symmetry unless such an order lowers it. All this is at 0 K, for perfectly ordered crystals, without zero-point energy, spin–orbit coupling, a Hubbard U or long-range dispersion forces. Here r²SCAN relaxes each crystal first and searches its magnetic orders. HSEsol then relaxes it again on a coarser k-mesh, and its energy is corrected to the usual mesh by the change that r²SCAN shows between the two. In HSE06, where we tested it, that leaves an error of about 2 meV per atom in an insulator, and up to 20 in a metal. Where both functionals give a crystal no moments and a gap of over 0.15 eV, and r²SCAN shows that the coarser mesh displaces its structure, that is corrected in the same way.", "caveats": ["HSEsol keeps HSE06's screening length, which HSE06's authors chose partly by its agreement with 13 solids' measured band gaps, and this crystal may have been among them."]}, "values": {"volume_Å3_per_atom": 10.38, "density_g_per_cm3": 4.41, "formation_energy_eV_per_atom": -3.234, "band_gap_eV": 1.24, "least_direct_gap_eV": 1.33, "magnetic_order": "ferrimagnetic", "net_spin_moment_μB_per_formula_unit": 1.0, "largest_atomic_spin_moment_μB": 0.63}, "structure": {"cell": {"a": 5.598, "b": 6.876, "c": 7.066, "alpha": 63.66, "beta": 70.9, "gamma": 75.23}, "sites": [["Ti", "2i", 0.1791, 0.1042, 0.2564], ["Ti", "2i", 0.196, 0.1002, 0.7563], ["Ti", "2i", 0.2773, 0.6307, 0.5923], ["Ti", "2i", 0.2875, 0.6308, 0.093], ["O", "2i", 0.0211, 0.1669, 0.5298], ["O", "2i", 0.0865, 0.3802, 0.7618], ["O", "2i", 0.1793, 0.7825, 0.7979], ["O", "2i", 0.2065, 0.9483, 0.0581], ["O", "2i", 0.3572, 0.3433, 0.0827], ["O", "2i", 0.3978, 0.5312, 0.3469], ["O", "2i", 0.4704, 0.8916, 0.3704]], "relaxed_in": "HSEsol", "starting_structure": "a measured one from the Crystallography Open Database", "before_relaxation": {"space_group": "P-1", "cell": {"a": 5.594, "b": 6.913, "c": 7.13, "alpha": 64.09, "beta": 70.98, "gamma": 75.32}, "sites": [["Ti", "2i", 0.1813, 0.0987, 0.2582], ["Ti", "2i", 0.1875, 0.1005, 0.7573], ["Ti", "2i", 0.2826, 0.6281, 0.5915], ["Ti", "2i", 0.2828, 0.6319, 0.0892], ["O", "2i", 0.0271, 0.1692, 0.5218], ["O", "2i", 0.0862, 0.3862, 0.7631], ["O", "2i", 0.1762, 0.7792, 0.8001], ["O", "2i", 0.2091, 0.9468, 0.0622], ["O", "2i", 0.3536, 0.3404, 0.083], ["O", "2i", 0.3915, 0.5318, 0.3456], ["O", "2i", 0.4602, 0.8956, 0.373]]}}, "measured": ["Measured at an unlisted temperature: a = 5.594 Å, b = 6.913 Å, c = 7.130 Å, α = 64.09°, β = 70.98° and γ = 75.32° (Hodeau and Marezio, Journal of Solid State Chemistry, 1979; COD 1008049). The relaxed volume is 1.8% smaller. In the measured cell, the relaxed fractional coordinates put every atom within 0.06 Å of its measured place."], "notes_on_the_results": {"notes": ["Relaxed Ti₄O₇: space group P-1, 22 atoms in the primitive cell, 10.38 Å³ per atom, 4.41 g/cm³", "Neighbours: Ti1 and Ti3 have 6 O at 1.86 to 2.11 Å [TiO₆ octahedron, uneven bonds, angles 77 to 106°]. Ti2 and Ti4 have 6 O at 1.79 to 2.23 Å [TiO₆ octahedron, uneven bonds, angles 75 to 108°]. O1, O3 and O4 have 4 Ti at 1.93 to 2.23 Å. O2, O5 and O6 have 3 Ti at 1.86 to 2.01 Å. O7 has 3 Ti (1 at 1.79, 1 at 2.01 and 1 at 2.06 Å). The shortest Ti–Ti distance is 2.85 Å.", "Formation energy: −3.234 eV per atom, from ω-Ti (space group P6/mmm, ferrimagnetic in the lowest state that our search found in HSEsol, unlike the real metal; HSEsol puts this form 27 meV per atom lower than hcp Ti) and O₂ molecules.", "Magnetism: undecided, since two starts ended in different orders that are too close to rank. The results here are for the one that is ferrimagnetic, with a net moment of 1.00 μB per formula unit (μ₀M = 0.102 T). Spins are opposed in all of the Ti1–Ti3 pairs at 2.93 Å and in none at 3.10 Å. The moments within atomic spheres, whose radii are about 0.4 of each atom's shortest bond and so grow with it, are Ti1 0.51 and −0.57; Ti2 0.03 and 0.00; Ti3 0.63 and 0.11; Ti4 0.59 and 0.05 μB. r²SCAN's lowest order has no gap, so the orders were also searched in r²SCAN with a U, and its best with opposed spins was then relaxed in HSEsol, as were parallel spins. In HSEsol it lies 16.4 meV per magnetic atom below them. In r²SCAN itself, the best order with opposed spins lies 4.2 meV per magnetic atom below parallel spins.", "This state shifts atoms by up to 0.08 Å, which is averaged out in the structure above. Before that averaging, half of Ti3 has 6 O at 1.99 to 2.07 Å and half has 6 O at 1.87 to 2.07 Å; half of Ti4 has 6 O at 1.93 to 2.06 Å and half has 6 O at 1.81 to 2.15 Å; half of Ti1 has 6 O at 1.85 to 2.12 Å and half has 6 O at 1.87 to 2.11 Å.", "HSEsol began from the starting structure, and ran on a coarser k-mesh. r²SCAN makes this crystal a metal, unlike HSEsol, so it can't correct the energy for that mesh, which may leave it off by a few meV per atom.", "r²SCAN had relaxed the crystal to 10.55 Å³ per atom.", "The first relaxation, in r²SCAN, ended with no gap, so HSEsol was also started from the starting structure. That start ended lower in at least one magnetic order, so its result is given. The two starts' lowest states lie within 4 meV per atom, which on these k-meshes leaves that choice unsure. Each of the two orders that are compared is the lowest, or nearly so, that either start reached.", "Band gap (HSEsol): 1.24 eV, indirect, from a point near k = (0.25, −0.33, 0) to a point near k = (0.5, 0.53, 0.43). Both edges belong to the majority spin. The least direct gap within one spin is 1.33 eV, at a point near k = (0.5, 0.53, 0.43). On this structure r²SCAN's gap is 0.09 eV, from a point near k = (−0.28, 0.17, 0.31) to a point near k = (−0.28, 0.06, 0.2), and its least direct gap within one spin is 0.10 eV. Here k is in the reciprocal axes of the conventional cell."]}, "run_times": {"this_calculation": ["The learned potential PET-MAD, first guess at the structure, which DFT may not use (22 atoms): 12 s on 4 vCPUs (AMD EPYC).", "r²SCAN single point, 118 runs: from 5 s (22 atoms, 96 k-points, light settings) to 9.3 min (44 atoms, 216 k-points, spin-polarised) on 16 vCPUs, summing to 3.0 h.", "r²SCAN single point, 8 runs (22 atoms, 24 k-points, spin-polarised): 24 to 98 s each on 4 vCPUs, summing to 7.6 min.", "r²SCAN relaxation, 4 runs (spin-polarised): from 2.7 min (22 atoms, 175 k-points, 2 steps) to 7.5 min (22 atoms, 175 k-points, 13 steps) on 16 vCPUs, summing to 22 min.", "r²SCAN+U single point, 107 runs: from 5 s (22 atoms, 64 k-points, light settings) to 9.2 min (44 atoms, 30 k-points, spin-polarised, light settings) on 16 vCPUs, summing to 3.6 h.", "r²SCAN+U single point, 2 runs (22 atoms, 24 k-points, spin-polarised, light settings): 19 to 46 s each on 4 vCPUs (AMD EPYC).", "r²SCAN+U search for the lowest filling of the orbitals, 3 runs (22 atoms, 12 k-points, spin-polarised, light settings): 29 s to 6.5 min each on 4 vCPUs, summing to 9.7 min.", "r²SCAN+U search for the lowest filling of the orbitals (22 atoms, 12 k-points, spin-polarised, light settings): 48 s on 16 vCPUs (AMD EPYC).", "HSEsol single point, 13 runs (spin-polarised): from 8.3 min (22 atoms, 24 k-points) to 2.1 h (44 atoms, 12 k-points) on 16 vCPUs, summing to 5.6 h.", "PBEsol+U single point, 14 runs (spin-polarised): from 12 s (22 atoms, 12 k-points) to 84 s (44 atoms, 6 k-points) on 4 vCPUs, summing to 11 min.", "PBEsol+U search for the lowest filling of the orbitals, 7 runs (spin-polarised, light settings): from 58 s (22 atoms, 12 k-points) to 14 min (44 atoms, 6 k-points) on 4 vCPUs, summing to 42 min.", "HSEsol relaxation, 7 runs (spin-polarised): from 50 min (22 atoms, 24 k-points, 9 steps) to 3.2 h (44 atoms, 12 k-points, 13 steps) on 16 vCPUs, summing to 10 h.", "HSEsol single point, with its SCF unconverged, 2 runs (22 atoms, 24 k-points, spin-polarised): 2.2 to 2.4 min each on 16 vCPUs.", "r²SCAN single point with band energies, 3 runs (22 atoms, 441 k-points, spin-polarised): from 4.2 min (bands at 270 k-points) to 14 min (bands at 269 k-points) on 16 vCPUs (Intel Xeon), summing to 28 min.", "HSEsol single point with band energies (22 atoms, 36 k-points, bands at 7 k-points, spin-polarised): 13 min on 16 vCPUs (Intel Xeon).", "Together these used 384 vCPU-hours."]}}